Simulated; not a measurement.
{"formula": "Lu3Ga5O12", "space_group": "Ia-3d", "property": "effective masses", "method": {"name": "r²SCAN without spin–orbit coupling or phonons, as the bare bands' conductivity masses, averaged over each edge's carriers at 300 K", "program": "The DFT code and BoltzTraP2 26.3.1", "known_error": "We have no test on bands as narrow as its holes', whose masses depend strongly on the functional, and whose real carriers often hop as small polarons, while in our tests the electrons' masses of 12 semiconductors were 8% off HSE06's."}, "notes": ["The distance to the next band is the least at one k-point, among the states within 0.1 eV of the edge.", "r²SCAN puts lutetium's filled 4f level too high, so it may form the valence top here or mix into it, where a real crystal's doesn't.", "The remaining notes are on the crystal's structure and ground state.", "The gap in r²SCAN is typically 20 to 30% too narrow, by our tests."], "values": {"electron_mass_mₑ": 0.33, "electron_density_of_states_mass_mₑ": 0.32, "effective_density_of_conduction_states_at_300_K_per_cm3": 4.6e+18, "conduction_bottom_at": "Γ", "distance_to_the_next_conduction_band_eV": 1.52, "hole_mass_mₑ": 5.3, "hole_density_of_states_mass_mₑ": 9.6, "effective_density_of_valence_states_at_300_K_per_cm3": 7.5e+20, "valence_top_at": "Γ", "distance_to_the_next_valence_band_eV": 0.0}, "structure": {"cell": {"a": 12.172}, "sites": [["Lu", "24c", 0.125, 0, 0.25], ["Ga", "16a", 0, 0, 0], ["Ga", "24d", 0.375, 0, 0.25], ["O", "96h", 0.0266, 0.0569, 0.6505]], "relaxed_in": "r²SCAN", "starting_structure": "a calculated one from the Materials Project"}, "ground_state": {"method": "r²SCAN", "program": "dft", "energy_above_hull_meV_per_atom": 0, "magnetic_order": "none"}, "notes_on_the_results": {"notes": ["Three bands meet at the valence top."]}, "run_times": {"this_property": ["r²SCAN single point with band energies, 6 runs (80 atoms, 3×3×3 k-mesh): from 4 s (bands at 8 k-points) to 7 s (bands at 160 k-points) on one H100 GPU, summing to 34 s.", "r²SCAN single point with band energies, 2 runs (80 atoms, 3×3×3 k-mesh): 26 s (bands at 8 k-points) and 3.0 min (bands at 160 k-points) on 16 vCPUs (Intel Xeon).", "r²SCAN single point with band energies (80 atoms, 3×3×3 k-mesh, bands at 23 k-points): 76 s on 4 vCPUs (AMD EPYC 9R45).", "BoltzTraP2, band interpolation and Boltzmann transport (80 atoms, 21 bands, 112 irreducible k-points): 7 s on 4 vCPUs (AMD EPYC).", "Together these used 60 vCPU-minutes and 34 s of an H100."]}}